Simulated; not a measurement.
{"formula": "SrBiO3", "space_group": "R-3c", "property": "Seebeck coefficient against doping and temperature", "of": {"carriers": "holes"}, "method": {"name": "Boltzmann equation at a constant relaxation time, on r²SCAN's bands with spin–orbit coupling", "program": "The DFT code and BoltzTraP2 26.3.1", "known_error": "In our tests on six undoped semimetals at 300 K, it had the wrong sign in four, and missed the measured coefficients by 9 to 177 μV/K. In later tests with the DFT code on ScAs and WSi₂, whose bands overlap by over 1 eV, it had the right signs, and missed their small coefficients by up to 7 μV/K. Our only test on a doped crystal whose bands overlap by over 0.1 eV in r²SCAN was Cu₃SbSe₄, which is really a semiconductor, and there it missed measured coefficients by up to 340 μV/K."}, "notes": ["Each mass is that of one parabolic band with as many holes and the same conductivity or Seebeck coefficient. Those are of the holes alone, and count the undoped crystal's own among them.", "The values without an axis are for grains of all orientations side by side.", "While one sign of carrier conducts, the coefficient depends on how the relaxation time changes with energy, and not on its length. The second set of values has scattering in proportion to the density of states, which in doped crystals missed measurements by more, nearly always falling short, and sometimes had the wrong sign. Among undoped semimetals it had the measured sign in CoSi, NbP, NbAs, TaAs and ScAs, but on r²SCAN's bands not in Fe₂VAl.", "Doping only moves the Fermi level in the static crystal's bands, which is crude at 10²¹ per cm³. Phonon drag and polarons are left out, and whether the crystal can be so doped or so heated isn't calculated."], "caution": "Some of these results are doubtful; see the notes after them.", "values": {"net_doping_per_cm3": [1e+18, 1e+19, 1e+20, 1e+21], "seebeck_coefficient_microvolt_per_K": {"300 K": [5, 5, 5, 3], "600 K": [7, 7, 7, 5], "900 K": [6, 6, 6, 5]}, "seebeck_coefficient_with_scattering_by_density_of_states_microvolt_per_K": {"300 K": [3, 2, 1, -2], "600 K": [2, 3, 3, 5], "900 K": [2, 2, 3, 10]}, "seebeck_coefficient_by_axis_microvolt_per_K": {"a": {"300 K": [4, 4, 4, 3], "600 K": [6, 6, 6, 4], "900 K": [4, 4, 4, 3]}, "c": {"300 K": [7, 7, 6, 4], "600 K": [10, 10, 9, 7], "900 K": [9, 9, 9, 8]}}, "conductivity_over_relaxation_time_1e18_per_ohm_m_s": {"300 K": [220, 220, 220, 230], "600 K": [220, 220, 220, 230], "900 K": [220, 220, 220, 230]}, "conductivity_over_relaxation_time_by_axis_1e18_per_ohm_m_s": {"a": {"300 K": [220, 220, 220, 230], "600 K": [220, 220, 220, 230], "900 K": [220, 220, 220, 230]}, "c": {"300 K": [210, 210, 220, 230], "600 K": [210, 210, 210, 220], "900 K": [210, 210, 210, 220]}}, "undoped_seebeck_coefficient_microvolt_per_K": {"300 K": 5, "600 K": 7, "900 K": 6}, "undoped_seebeck_coefficient_with_scattering_by_density_of_states_microvolt_per_K": {"300 K": 3, "600 K": 2, "900 K": 2}, "undoped_seebeck_coefficient_by_axis_microvolt_per_K": {"a": {"300 K": 4, "600 K": 6, "900 K": 4}, "c": {"300 K": 7, "600 K": 10, "900 K": 9}}, "undoped_conductivity_over_relaxation_time_1e18_per_ohm_m_s": {"300 K": 220, "600 K": 220, "900 K": 220}, "undoped_conductivity_over_relaxation_time_by_axis_1e18_per_ohm_m_s": {"a": {"300 K": 220, "600 K": 220, "900 K": 220}, "c": {"300 K": 210, "600 K": 210, "900 K": 210}}, "undoped_carriers_of_each_sign_per_cm3": {"300 K": 9.3e+20, "600 K": 9.9e+20, "900 K": 1.1e+21}, "fermi_level_below_the_valence_band_top_eV": {"300 K": [0.26, 0.26, 0.27, 0.35], "600 K": [0.26, 0.26, 0.27, 0.35], "900 K": [0.26, 0.26, 0.27, 0.35]}, "conductivity_mass_in_electron_masses": {"300 K": [0.27, 0.28, 0.28, 0.34], "600 K": [0.3, 0.3, 0.31, 0.36], "900 K": [0.33, 0.34, 0.34, 0.38]}, "seebeck_mass_in_electron_masses": {"300 K": [1.2, 1.2, 1.2, 1.0], "600 K": [1.2, 1.2, 1.2, 1.1], "900 K": [1.2, 1.2, 1.2, 1.0]}, "highest_power_factor_over_relaxation_time_1e10_W_per_m_K2_s": {"300 K": 0.55, "600 K": 1.0, "900 K": 0.77}, "doping_at_that_power_factor_per_cm3": {"300 K": 1e+17, "600 K": 1e+17, "900 K": 3e+20}, "seebeck_coefficient_at_that_power_factor_microvolt_per_K": {"300 K": 5, "600 K": 7, "900 K": 6}, "overlap_of_these_bands_eV": 0.8}, "structure": {"cell": {"a": 6.078, "c": 14.659}, "sites": [["Sr", "6a", 0, 0, 0.25], ["Bi", "6b", 0, 0, 0], ["O", "18e", 0.4115, 0, 0.25]], "relaxed_in": "r²SCAN", "starting_structure": "a calculated one from the Open Quantum Materials Database"}, "ground_state": {"method": "r²SCAN", "program": "dft", "energy_above_hull_meV_per_atom": 48, "magnetic_order": "none"}, "notes_on_the_results": {"notes": ["The undoped crystal's own electrons and holes change the coefficient by 10 μV/K or more up to 10²¹ per cm³ at 300 K, up to 10²¹ at 600 K and up to 10²¹ at 900 K, and the second set's often at heavier doping and lower temperature too. Those values hang on the overlap, and on giving electrons and holes the same relaxation time. r²SCAN can close a real gap. HSE06 gives these bands no gap.", "The bands have an overlap of 0.80 eV, against an overlap of 0.72 eV without spin–orbit coupling. A narrow gap or an overlap can change much with the method, and these results with it.", "Within 0.3 eV of their top, the valence bands have maxima at a point near k = (0.25, 0.5, 0.5) (6 valleys). Here k is in the reciprocal axes of the conventional cell. Valleys with a barrier of under 15 meV between them count as one.", "BoltzTraP2 interpolated the bands from 680 k-points that symmetry leaves distinct, and misses further points in and around the overlap by about 7 meV.", "If the real crystal has a gap, even HSE06 may leave it too narrow or closed, since the structure was relaxed without one, which can move the bonds that set it.", "The undoped values hang on the overlap, and the coefficient above all on the assumption that electrons and holes have the same relaxation time.", "The highest power factor is sought among the dopings of 10¹⁷ to 10²¹ per cm³ that give the coefficient the carriers' own sign, and leave the Fermi level within 0.5 eV of the overlap. At 300 and 600 K it is still rising at one of those limits. At 300, 600 and 900 K its coefficient is under 100 μV/K in size, so the carriers' own conduction of heat would leave a poor thermoelectric.", "The remaining notes are on the crystal's structure and ground state.", "The crystal lies 48 meV per atom above another structure of this formula, a measured one (COD 1008815) in space group P2_1/c.", "By the formula's charges, its Bi has a partly filled s shell, so in the real crystal those ions may split into two valences and open a gap. In our tests BaBiO₃, SrBiO₃ and BiO₂ were metals with one Bi site, but had gaps in lower forms with two."]}, "run_times": {"this_property": ["r²SCAN+SOC single point with band energies, 4 runs (10 atoms, 7×7×7 k-mesh): from 16 s (bands at 152 k-points) to 70 s (bands at 270 k-points) on 16 vCPUs, summing to 2.5 min.", "BoltzTraP2, band interpolation and Boltzmann transport (10 atoms, 2 bands, 680 irreducible k-points): 14 s on 4 vCPUs (Intel Xeon).", "BoltzTraP2, band interpolation and search for valleys (10 atoms, 2 bands, 680 irreducible k-points): 14 s on 4 vCPUs (Intel Xeon).", "Together these used 42 vCPU-minutes."]}}